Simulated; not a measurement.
{"series": "surface segregation, as the dopant changes (its sublattice: anion sites; crystal: GaAs; face: (001)-c(4×4)β; cover: none; strain: strained by +3.0% in its plane)", "what_changes": "the dopant", "about": "These values are gathered from the members' own records, and the series may have further members that aren't given here. A pair of members is compared in the methods that have both. The methods disagree on it if two put it in opposite orders, each by more than any stated margin, and it's otherwise too close to tell if one is within that margin. Signs are counted likewise. A percentage is null where the mean size is within the margin. Agreement between methods doesn't show that they're right.", "quantities": [{"quantity": "the segregation energy from a deep layer to the lowest site in the outermost layer of the atoms that it replaces, with any cover left in place, in eV", "methods_and_checks": ["Plane-wave PAW DFT on slabs in the DFT code, with no zero-point terms. The structures were relaxed with r²SCAN+rVV10, and any other method is a single point on those. This sort of step missed our check against measurements. Against 6 measured segregation enthalpies on Si(001) and Ge(001), r²SCAN+rVV10 was off by 0.29 eV on average (53% of their mean size), and too low in 4. On the same structures the error was 0.30 eV (53%) in HSE06-D3(BJ), 0.26 eV (47%) in rev-vdW-DF2, 0.28 eV (51%) in RPBE. Of 9 differences over 0.3 eV between those cases, r²SCAN+rVV10 had the right sign in 8, and was off by 0.39 eV (72%) on average. The references are all one laboratory's, from growth that may not have reached equilibrium, and no compound was checked. RPBE has no dispersion term, so can put a state that dispersion binds, as it does a large adsorbed molecule, far too high. The methods' agreement is therefore also counted without it. "], "members": [{"member": "C", "note": "Its own record lists a doubt.", "r²SCAN+rVV10": -0.01, "HSE06-D3(BJ)": -0.27, "rev-vdW-DF2": 0.16, "RPBE": 0.02}, {"member": "P", "r²SCAN+rVV10": 0.34, "HSE06-D3(BJ)": 0.33, "rev-vdW-DF2": 0.36, "RPBE": 0.36, "ωB97M-V": 0.33}, {"member": "Sb", "r²SCAN+rVV10": -0.72, "HSE06-D3(BJ)": -0.67, "rev-vdW-DF2": -0.64, "RPBE": -0.66, "ωB97M-V": -0.71}], "agreement": {"margin": 0.03, "all methods but RPBE": {"on_each_member's_sign": {"agree": 2, "disagree": 1}, "on_each_pair's_order": {"agree": 3, "disagree": 0}}, "all methods": {"on_each_member's_sign": {"agree": 2, "disagree": 1}, "on_each_pair's_order": {"agree": 3, "disagree": 0}}, "HSE06-D3(BJ) against r²SCAN+rVV10": {"on_each_member's_sign": {"agree": 2, "disagree": 0, "too_close_to_tell": 1}, "on_each_pair's_order": {"agree": 3, "disagree": 0}, "mean_difference": -0.0733, "mean_absolute_difference_as_percent_of_the_mean_size": 29.9, "mean_absolute_difference_in_changes_between_members_as_percent_of_their_mean_size": 29.2}, "rev-vdW-DF2 against r²SCAN+rVV10": {"on_each_member's_sign": {"agree": 2, "disagree": 0, "too_close_to_tell": 1}, "on_each_pair's_order": {"agree": 3, "disagree": 0}, "mean_difference": 0.09, "mean_absolute_difference_as_percent_of_the_mean_size": 25.2, "mean_absolute_difference_in_changes_between_members_as_percent_of_their_mean_size": 14.2}, "ωB97M-V against r²SCAN+rVV10": {"on_each_member's_sign": {"agree": 2, "disagree": 0}, "on_each_pair's_order": {"agree": 1, "disagree": 0}, "mean_difference": 0.0, "mean_absolute_difference_as_percent_of_the_mean_size": 1.9, "mean_absolute_difference_in_changes_between_members_as_percent_of_their_mean_size": 1.9}, "RPBE against r²SCAN+rVV10": {"on_each_member's_sign": {"agree": 2, "disagree": 0, "too_close_to_tell": 1}, "on_each_pair's_order": {"agree": 3, "disagree": 0}, "mean_difference": 0.0367, "mean_absolute_difference_as_percent_of_the_mean_size": 10.3, "mean_absolute_difference_in_changes_between_members_as_percent_of_their_mean_size": 3.8}}}, {"quantity": "the segregation energy from a deep layer to the lowest site in the second outermost layer of the atoms that it replaces, with any cover left in place, in eV", "methods_and_checks": ["Plane-wave PAW DFT on slabs in the DFT code, with no zero-point terms. The structures were relaxed with r²SCAN+rVV10, and any other method is a single point on those. This sort of step missed our check against measurements. Against 6 measured segregation enthalpies on Si(001) and Ge(001), r²SCAN+rVV10 was off by 0.29 eV on average (53% of their mean size), and too low in 4. On the same structures the error was 0.30 eV (53%) in HSE06-D3(BJ), 0.26 eV (47%) in rev-vdW-DF2, 0.28 eV (51%) in RPBE. Of 9 differences over 0.3 eV between those cases, r²SCAN+rVV10 had the right sign in 8, and was off by 0.39 eV (72%) on average. The references are all one laboratory's, from growth that may not have reached equilibrium, and no compound was checked. RPBE has no dispersion term, so can put a state that dispersion binds, as it does a large adsorbed molecule, far too high. The methods' agreement is therefore also counted without it. "], "members": [{"member": "C", "note": "Its own record lists a doubt.", "r²SCAN+rVV10": -0.22, "HSE06-D3(BJ)": -0.46, "rev-vdW-DF2": -0.04, "RPBE": -0.16}, {"member": "P", "r²SCAN+rVV10": 0.1, "HSE06-D3(BJ)": 0.09, "rev-vdW-DF2": 0.1, "RPBE": 0.1, "ωB97M-V": 0.08}, {"member": "Sb", "r²SCAN+rVV10": -0.43, "HSE06-D3(BJ)": -0.39, "rev-vdW-DF2": -0.4, "RPBE": -0.39, "ωB97M-V": -0.42}], "agreement": {"margin": 0.03, "all methods but RPBE": {"on_each_member's_sign": {"agree": 3, "disagree": 0}, "on_each_pair's_order": {"agree": 2, "disagree": 1}}, "all methods": {"on_each_member's_sign": {"agree": 3, "disagree": 0}, "on_each_pair's_order": {"agree": 2, "disagree": 1}}, "HSE06-D3(BJ) against r²SCAN+rVV10": {"on_each_member's_sign": {"agree": 3, "disagree": 0}, "on_each_pair's_order": {"agree": 2, "disagree": 1}, "mean_difference": -0.07, "mean_absolute_difference_as_percent_of_the_mean_size": 38.7, "mean_absolute_difference_in_changes_between_members_as_percent_of_their_mean_size": 52.8}, "rev-vdW-DF2 against r²SCAN+rVV10": {"on_each_member's_sign": {"agree": 3, "disagree": 0}, "on_each_pair's_order": {"agree": 3, "disagree": 0}, "mean_difference": 0.07, "mean_absolute_difference_as_percent_of_the_mean_size": 28.0, "mean_absolute_difference_in_changes_between_members_as_percent_of_their_mean_size": 34.0}, "ωB97M-V against r²SCAN+rVV10": {"on_each_member's_sign": {"agree": 2, "disagree": 0}, "on_each_pair's_order": {"agree": 1, "disagree": 0}, "mean_difference": -0.005, "mean_absolute_difference_as_percent_of_the_mean_size": 5.7, "mean_absolute_difference_in_changes_between_members_as_percent_of_their_mean_size": 5.7}, "RPBE against r²SCAN+rVV10": {"on_each_member's_sign": {"agree": 3, "disagree": 0}, "on_each_pair's_order": {"agree": 3, "disagree": 0}, "mean_difference": 0.0333, "mean_absolute_difference_as_percent_of_the_mean_size": 13.3, "mean_absolute_difference_in_changes_between_members_as_percent_of_their_mean_size": 11.3}}}]}